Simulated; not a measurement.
{"formula": "NbCo2", "space_group": "P6_3/mmc", "property": "surface energy and work function", "of": {"face": "(1 0 -1 1)", "terminations": ["NbCo, with Co at 0.36 Å beneath it as cut", "Nb, with 2 Co at 0.53 Å beneath it as cut"]}, "method": {"name": "r²SCAN on a slab", "program": "dft", "known_error": "In our r²SCAN tests on four faces of Fe and Ni, work functions were 0.25 to 1.0 eV too low, and Fe's mean surface energy matched measurement; other magnets' are untested."}, "notes": ["The slab was started in the crystal's magnetic order, and no other was tried at the face.", "The surface stress is rough: in our test on one face of a metal, it went from 0.8 to 1.9 N/m with the mesh and the thickness.", "The moments are sizes, for each element's outermost atoms, however deep those lie. Each is within a sphere whose radius is about 0.4 of its atom's shortest bond, so a change in that bond at the face changes the value by that alone.", "The slab's two sides differ, so its energy and stress are their means, and any pair of numbers is in the order of the terminations.", "The slab is bare and stoichiometric. A learned potential (PET-OMat) chose its cut and starting positions, from which r²SCAN relaxed it, with its middle held. A reconstruction may have been missed, and no other thickness was tried.", "The remaining notes are on the crystal's structure and ground state.", "r²SCAN puts the magnetic metals Cr, Fe and Co too low in energy beside many of their compounds, so one that has been made can seem unstable, most of all where that element is among its competing phases.", "r²SCAN can give a metal moments that are too large, or that the real one lacks, and can choose the wrong order."], "caution": "Some of these results are doubtful; see the notes after them.", "values": {"mean_surface_energy_J_per_m2": 2.75, "work_function_eV": [4.23, 4.21], "mean_tensile_surface_stress_averaged_over_directions_N_per_m": 2.2, "outer_atoms_move_out_from_slab_middle_A": [{"Nb": -0.22, "Co": -0.1}, {"Nb": -0.29}], "moment_within_spheres_of_topmost_atoms_μB": [{"Nb": 0.08, "Co": 2.01}, {"Nb": 0.09, "Co": 1.84}], "their_moment_within_spheres_in_the_crystal_μB": [{"Nb": 0.34, "Co": 1.82}, {"Nb": 0.34, "Co": 1.82}]}, "structure": {"cell": {"a": 4.792, "c": 7.901}, "sites": [["Nb", "4f", "1/3", "2/3", 0.0598], ["Co", "2a", 0, 0, 0], ["Co", "6h", 0.8309, 0.6618, 0.25]], "relaxed_in": "r²SCAN", "starting_structure": "a calculated one from the Materials Project", "slab": {"atoms": 36, "thickness_A": 11.0, "surface_cell": {"a": 4.79, "b": 9.24, "gamma": 75.0}}}, "ground_state": {"method": "r²SCAN", "program": "dft", "energy_above_hull_meV_per_atom": 17, "magnetic_order": "ferromagnetic"}, "notes_on_the_results": {"notes": ["The cut breaks 44.4 Nb–Co (2.80 to 2.83 Å), 16.4 Co–Co (2.36 to 2.43 Å) and 7.0 Nb–Nb (2.92 to 3.00 Å) bonds per nm², for the two new faces together.", "Another cut of this face, which the learned potential puts about as low or lower, wasn't calculated to the end or failed a check."]}, "run_times": {"this_property": ["The learned potential PET-OMat, first guess at the structure, which DFT may not use (12 atoms): 15 s on 4 vCPUs (Intel Xeon).", "The learned potential PET-OMat, screening and relaxations of candidate slabs, 3 runs (at most 96 atoms): from 62 s (1 face) to 2.5 min (12 faces) on 16 vCPUs (AMD EPYC), summing to 4.7 min.", "r²SCAN relaxation in a fixed cell, 3 runs (spin-polarised, cell with vacuum): from 59 s (24 atoms, 64 k-points, 5 steps) to 8.3 min (36 atoms, 32 k-points, 10 steps) on 16 vCPUs (AMD EPYC), summing to 12 min.", "r²SCAN single point, 6 runs (spin-polarised): from 19 s (12 atoms, 1,296 k-points) to 4.7 min (36 atoms, 72 k-points, cell with vacuum) on 16 vCPUs (AMD EPYC), summing to 10 min.", "r²SCAN relaxation in a fixed cell, unfinished (72 atoms, 16 k-points, spin-polarised, cell with vacuum): 5.6 h on 16 vCPUs (AMD EPYC).", "Together these used 96 vCPU-hours.", "These runs were for 4 cuts of its faces together."]}}